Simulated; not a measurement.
{"formula": "ZnNiFeF6", "space_group": "P4_2nm", "property": "band gap", "method": {"name": "HSE06, without phonons or spin–orbit coupling", "program": "dft", "known_error": "In our tests on 44 magnetic insulators of 3d metals, HSE06 missed the measured gap, mostly an edge of absorption, by 0.7 eV on average, and was usually too wide."}, "notes": ["The least direct gap is taken within one spin.", "Excitations within a partly filled d shell can absorb light far below this gap.", "The remaining notes are on the crystal's structure and ground state.", "r²SCAN+U can choose the wrong magnetic order, or give one to a crystal that really has none."], "caution": "The crystal's structure or ground state is in some doubt; see the notes after the results.", "structure": {"cell": {"a": 4.691, "c": 9.511}, "sites": [["Zn", "2a", 0, 0, 0], ["Ni", "2a", 0, 0, 0.3345], ["Fe", "2a", 0, 0, 0.6676], ["F", "4c", 0.1947, 0.1947, 0.1688], ["F", "4c", 0.1981, 0.1981, 0.4953], ["F", "4c", 0.2002, 0.2002, 0.8382]], "relaxed_in": "r²SCAN+U (U = 2.4 eV on Ni and 2.5 eV on Fe)", "starting_structure": "a calculated one from the Alexandria database"}, "values": {"band_gap_eV": 3.22, "gap_type": "between opposite spins", "valence_top_at": "Γ", "conduction_bottom_at": "Γ", "least_direct_gap_eV": 3.35, "least_direct_gap_at": "Γ", "sizes_of_the_largest_moments_within_atomic_spheres_μB": {"Fe": 3.48, "Ni": 1.76}}, "ground_state": {"method": "r²SCAN+U", "program": "dft", "energy_above_hull_meV_per_atom": 4, "band_gap_eV": 2.47, "magnetic_order": "ferrimagnetic", "kind_of_order_is_decided_in_this_method": false}, "notes_on_the_results": {"notes": ["The valence top is in the minority spin, and the conduction bottom in the other.", "The remaining notes are on the crystal's structure and ground state.", "The magnetic order is undecided, since the lowest states are too close to rank with confidence.", "The gap depends on the order: in r²SCAN+U and on the same k-points, another state, with opposed spins and no net moment, has a gap that is 0.14 eV wider."]}, "run_times": {"this_property": ["HSE06 single point with band energies (18 atoms, 75 k-points, bands at 6 k-points, spin-polarised): 1.7 min on 16 vCPUs (AMD EPYC)."]}}